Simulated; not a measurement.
{"formula": "NbBe2", "space_group": "Fd-3m", "property": "surface energy and work function", "of": {"face": "(1 1 1)", "terminations": ["3 Be, with Nb at 1.41 Å beneath it as cut", "Nb, with Be at 0.47 Å beneath it as cut"]}, "method": {"name": "r²SCAN on a slab", "program": "dft", "known_error": "In our r²SCAN tests, work functions were 0.2 eV too low on average and up to 0.7 (37 faces of 16 crystals), and five elements' mean surface energies within 21% of measurement; compounds' are untested."}, "notes": ["The surface stress is rough: in our test on one face of a metal, it went from 0.8 to 1.9 N/m with the mesh and the thickness.", "The cut breaks 48.7 Nb–Be (2.71 Å), 16.2 Be–Be (2.31 Å) and 5.4 Nb–Nb (2.83 Å) bonds per nm², for the two new faces together.", "The slab's two sides differ, so its energy and stress are their means, and any pair of numbers is in the order of the terminations.", "The slab is bare and stoichiometric. A learned potential (PET-OMat) chose its cut and starting positions, from which r²SCAN relaxed it, with its middle held. A reconstruction may have been missed, and no other thickness was tried."], "values": {"mean_surface_energy_J_per_m2": 2.51, "work_function_eV": [5.11, 3.59], "mean_tensile_surface_stress_averaged_over_directions_N_per_m": 1.7, "outer_atoms_move_out_from_slab_middle_A": [{"Be": -0.19}, {"Nb": -0.09}]}, "structure": {"origin_choice": 2, "cell": {"a": 6.531}, "sites": [["Nb", "8a", 0.125, 0.125, 0.125], ["Be", "16d", 0.5, 0.5, 0.5]], "relaxed_in": "r²SCAN", "starting_structure": "a calculated one from the Materials Project", "slab": {"atoms": 24, "thickness_A": 15.1, "surface_cell": {"a": 4.62, "b": 4.62, "gamma": 120.0}}}, "ground_state": {"method": "r²SCAN", "program": "dft", "energy_above_hull_meV_per_atom": 20, "magnetic_order": "none"}, "run_times": {"this_property": ["The learned potential PET-OMat, first guess at the structure, which DFT may not use (6 atoms): 7 s on 4 vCPUs (AMD EPYC).", "The learned potential PET-OMat, screening and relaxations of candidate slabs, 3 runs (at most 112 atoms): from 37 s (1 face) to 2.5 min (7 faces) on 16 vCPUs, summing to 4.2 min.", "r²SCAN relaxation in a fixed cell, 5 runs (cell with vacuum): from 14 s (24 atoms, 64 k-points, 5 steps) to 60 s (60 atoms, 36 k-points, 5 steps) on 16 vCPUs, summing to 3.2 min.", "r²SCAN single point, 6 runs: from 19 s (12 atoms, 1,620 k-points) to 71 s (60 atoms, 81 k-points, cell with vacuum) on 16 vCPUs (Intel Xeon), summing to 3.8 min.", "r²SCAN single point, 3 runs (6 atoms): from 22 s (2,880 k-points) to 59 s (3,132 k-points) on 4 vCPUs (Intel Xeon), summing to 1.9 min.", "Together these used 3.1 vCPU-hours.", "These runs were for 5 cuts of its faces together."]}}